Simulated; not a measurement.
{"formula": "PtAu3Bi6", "space_group": "P2_1/c", "property": "relaxed structure and formation energy", "method": {"name": "r²SCAN+rVV10", "program": "dft"}, "notes": ["A learned potential took the relaxation's first steps, and DFT finished it. No distortion of lower symmetry was looked for, except any that an order of spins or orbitals brings, so the crystal may be unstable against one.", "The values with spin–orbit coupling rest on a further run, with no atom moved. All the others leave it out. In our tests on four compounds of Pb, formation energies lay 0.12 eV per atom below measured enthalpies on average without the coupling, and 0.03 below with it.", "The hull is built from a list of measured and predicted phases of these elements, in the same method. Most of those were relaxed by a learned potential and then loosely by DFT, which in a few left the potential's cell as it was.", "In our tests the cohesive energies of 22 transition metals missed by 0.4 eV per atom on average, and a compound carries its elements' errors in proportion.", "Without spin–orbit coupling, which lowers free atoms of Tl, Pb, Bi and Po, the cohesive energy is too high.", "The states at the Fermi level are averaged over about 0.1 eV.", "A label such as Au1 counts that element's sites, in the structure's order.", "The formation energy is relative to fcc Pt, fcc Au and rhombohedral Bi.", "Our list of phases has no other structure of this formula, so none was compared."], "structure": {"cell": {"a": 7.503, "b": 6.913, "c": 12.054, "beta": 123.69}, "sites": [["Pt", "2a", 0, 0, 0], ["Au", "2d", 0.5, 0, 0.5], ["Au", "4e", 0.3485, 0.1875, 0.8014], ["Bi", "4e", 0.0568, 0.5172, 0.7479], ["Bi", "4e", 0.2236, 0.6479, 0.0878], ["Bi", "4e", 0.3966, 0.1522, 0.0867]], "relaxed_in": "r²SCAN+rVV10", "before_relaxation": {"source": "a calculated one from the Alexandria database", "space_group": "P2_1/c", "cell": {"a": 7.587, "b": 6.962, "c": 12.134, "beta": 122.4}, "sites": [["Pt", "2a", 0, 0, 0], ["Au", "2d", 0.5, 0, 0.5], ["Au", "4e", 0.3504, 0.1886, 0.8005], ["Bi", "4e", 0.059, 0.5208, 0.7497], ["Bi", "4e", 0.2209, 0.6437, 0.0913], ["Bi", "4e", 0.3905, 0.1493, 0.0811]]}}, "values": {"formation_energy_eV_per_atom": -0.025, "energy_above_hull_meV_per_atom": 59, "cohesive_energy_eV_per_atom": 3.31, "band_gap_eV": 0.0, "states_at_fermi_level_per_eV_per_atom": 0.41, "unenhanced_sommerfeld_coefficient_mJ_per_K2_per_mol_of_atoms": 0.96, "density_g_per_cm3": 13.02, "volume_Å3_per_atom": 26.01, "magnetic_order": "none", "formation_energy_with_spin_orbit_eV_per_atom": 0.04, "band_gap_with_spin_orbit_eV": 0.0, "states_at_fermi_level_with_spin_orbit_per_eV_per_atom": 0.46, "dimensions_of_bonding": 3, "is_polar": false, "nearest_neighbours_Å": {"Pt–Bi": 2.76, "Au–Bi": 2.85}, "neighbours": {"Pt": "6 Bi (2 at 2.76, 2 at 2.78 and 2 at 2.81 Å) [octahedron, angles 82 to 98°]", "Au1": "6 Bi (2 at 2.89, 2 at 2.98 and 2 at 3.02 Å) and 2 Au at 2.94 Å", "Au2": "7 Bi at 2.85 to 3.26 Å and 1 Au at 2.94 Å", "Bi1": "1 Pt at 2.78 Å and 3 Au (1 at 2.97, 1 at 3.00 and 1 at 3.02 Å)", "Bi2": "1 Pt at 2.81 Å, 3 Au (1 at 2.94, 1 at 2.98 and 1 at 3.19 Å) and 1 Bi at 3.33 Å", "Bi3": "1 Pt at 2.76 Å, 4 Au at 2.85 to 3.26 Å and 1 Bi at 3.33 Å"}, "shortest_distances_of_other_pairs_Å": {"Pt–Au": 3.76}, "lowest_mixture_of_other_formulas": [{"formula": "AuBi", "space_group": "P6_3/mmc", "share_of_atoms": 0.4, "formation_energy_eV_per_atom": -0.004, "structure_is_from": "Alexandria"}, {"formula": "AuBi2", "space_group": "Pa-3", "share_of_atoms": 0.3, "formation_energy_eV_per_atom": -0.003, "structure_is_by_analogy": true}, {"formula": "PtBi2", "space_group": "Pbca", "share_of_atoms": 0.3, "formation_energy_eV_per_atom": -0.274, "structure_is_from": "the Materials Project"}], "energy_above_that_mixture_meV_per_atom": 59}, "notes_on_the_results": {"notes": ["No lower state came from starting with parallel spins."], "on_the_method": {"known_error": "On compounds with a large volume per atom in our tests, it missed measured formation enthalpies by 0.06 eV per atom and volumes by 1.7% on average. Its competing phases and elements may have used any of our builds. Put on one zero, their energies agreed within 0.13 meV per atom in nine of ten, but about one magnetic run in fifty ended in another state."}}, "run_times": {"relaxation_and_ground_state": ["The learned potential PET-MAD, first guess at the structure, which DFT may not use (20 atoms): 16 s on 4 vCPUs (AMD EPYC).", "r²SCAN+rVV10 single point, 5 runs (20 atoms): from 12 s (75 k-points, light settings) to 53 s (200 k-points) on 16 vCPUs (Intel Xeon), summing to 2.0 min.", "r²SCAN+rVV10 relaxation (20 atoms, 72 k-points, 7 steps): 49 s on 16 vCPUs (Intel Xeon).", "r²SCAN+rVV10 single point with band energies (20 atoms, 90 k-points, bands at 160 k-points): 53 s on 16 vCPUs (Intel Xeon).", "r²SCAN+rVV10 single point with density of states (20 atoms, 48 k-points, 384-point k-mesh for the density of states): 42 s on 16 vCPUs (Intel Xeon).", "r²SCAN+rVV10+SOC single point with density of states (20 atoms, 48 k-points, 384-point k-mesh for the density of states): 2.8 min on 16 vCPUs (Intel Xeon).", "Together these used 1.9 vCPU-hours."]}}